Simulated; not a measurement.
{"formula": "Bi3Sb", "space_group": "R3m", "property": "Bader charges", "method": {"name": "r²SCAN+rVV10, with Bader's analysis of the density", "program": "our DFT code", "known_error": "In our tests on over 100 crystals, our DFT code's and VASP's mean charges of an element differed by 0.01 e in the median, and by about 0.3 e at most, in perchlorates, where our DFT code's match a calculation with all the electrons."}, "notes": ["Sites are numbered by element in the order of the structure's list, and are given only where an element's atoms differ by 0.05 e or more.", "A Bader charge is not an oxidation state: in a salt it's usually smaller, and in an alloy it also counts how the atoms share the space.", "Our own script averages the atoms' charges, and gives any maximum of the density on a bond between two like atoms of a non-metal or metalloid to those atoms.", "Electrons between the atoms, as in an electride, count as an atom's unless the density has a maximum there.", "The values leave out spin–orbit coupling."], "caution": "The crystal's structure or ground state is in some doubt; see the notes after the results.", "values": {"mean_charges_e": {"Bi": 0.06, "Sb": -0.19}, "charges_of_unlike_sites_e": {"Bi1": 0.15, "Bi2": -0.07, "Bi3": 0.11}, "mean_basin_volumes_Å3": {"Bi": 34.4, "Sb": 34.2}}, "structure": {"cell": {"a": 4.476, "c": 23.738}, "sites": [["Bi", "3a", 0, 0, 0], ["Bi", "3a", 0, 0, 0.2307], ["Bi", "3a", 0, 0, 0.4951], ["Sb", "3a", 0, 0, 0.7316]], "relaxed_in": "r²SCAN+rVV10", "starting_structure": "a calculated one from the Materials Project"}, "ground_state": {"method": "r²SCAN+rVV10", "program": "our DFT code", "energy_above_hull_meV_per_atom": 9, "magnetic_order": "none"}, "notes_on_the_results": {"notes": ["The remaining notes are on the crystal's structure and ground state.", "The ground state's bands, in r²SCAN+rVV10, touch or overlap only slightly, and that functional can close a real gap."]}, "run_times": {"this_property": ["Our DFT code, r²SCAN+rVV10 single point with Bader charges (4 atoms, 338 k-points): 18 s on 4 vCPUs (AMD EPYC)."]}}